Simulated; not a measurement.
{"formula": "Ti3Ru2Pt", "space_group": "P4/mmm", "property": "relaxed structure and formation energy", "method": {"name": "r²SCAN", "program": "dft", "known_error": "On alloys and other crystals with few anions or none in our tests, it missed measured formation enthalpies by 0.05 eV per atom and volumes by 1.5% on average. Its competing phases and elements may have used any of our builds. Put on one zero, their energies agreed within 0.13 meV per atom in nine of ten, but about one magnetic run in fifty ended in another state."}, "notes": ["A learned potential took the relaxation's first steps, and DFT finished it. No distortion of lower symmetry was looked for, except any that an order of spins or orbitals brings, so the crystal may be unstable against one.", "The values with spin–orbit coupling rest on a further run, with no atom moved. All the others leave it out.", "The hull is built from a list of measured and predicted phases of these elements, in the same method. Most of those were relaxed by a learned potential and then loosely by DFT, which in a few left the potential's cell as it was.", "In our tests the cohesive energies of 22 transition metals missed by 0.4 eV per atom on average, and a compound carries its elements' errors in proportion.", "The states at the Fermi level are averaged over about 0.1 eV.", "A label such as Ti1 counts that element's sites, in the structure's order.", "The formation energy is relative to ω-Ti (lower in r²SCAN than its usual form), hcp Ru and fcc Pt.", "Our list of phases has no other structure of this formula, so none was compared."], "structure": {"cell": {"a": 3.126, "c": 9.095}, "sites": [["Ti", "1a", 0, 0, 0], ["Ti", "2g", 0, 0, 0.327], ["Ru", "2h", 0.5, 0.5, 0.1675], ["Pt", "1d", 0.5, 0.5, 0.5]], "relaxed_in": "r²SCAN", "before_relaxation": {"source": "a calculated one from the Alexandria database", "space_group": "P4/mmm", "cell": {"a": 3.129, "c": 9.222}, "sites": [["Ti", "1a", 0, 0, 0], ["Ti", "2g", 0, 0, 0.326], ["Ru", "2h", 0.5, 0.5, 0.1664], ["Pt", "1d", 0.5, 0.5, 0.5]]}}, "values": {"formation_energy_eV_per_atom": -0.822, "energy_above_hull_meV_per_atom": 73, "cohesive_energy_eV_per_atom": 6.21, "band_gap_eV": 0.0, "states_at_fermi_level_per_eV_per_atom": 0.8, "unenhanced_sommerfeld_coefficient_mJ_per_K2_per_mol_of_atoms": 1.88, "density_g_per_cm3": 10.1, "volume_Å3_per_atom": 14.82, "magnetic_order": "none", "formation_energy_with_spin_orbit_eV_per_atom": -0.82, "band_gap_with_spin_orbit_eV": 0.0, "states_at_fermi_level_with_spin_orbit_per_eV_per_atom": 0.79, "dimensions_of_bonding": 3, "is_polar": false, "nearest_neighbours_Å": {"Ti–Ru": 2.64, "Ti–Pt": 2.71}, "neighbours": {"Ti1": "8 Ru at 2.68 Å and 6 Ti (2 at 2.97 and 4 at 3.13 Å)", "Ti2": "4 Ru at 2.64 Å, 4 Pt at 2.71 Å and 6 Ti (1 at 2.97, 4 at 3.13 and 1 at 3.15 Å)", "Ru": "8 Ti (4 at 2.64 and 4 at 2.68 Å), 1 Pt at 3.02 Å and 5 Ru (1 at 3.05 and 4 at 3.13 Å)", "Pt": "8 Ti at 2.71 Å, 2 Ru at 3.02 Å and 4 Pt at 3.13 Å"}, "lowest_mixture_of_other_formulas": [{"formula": "TiRu", "space_group": "Pm-3m", "share_of_atoms": 0.667, "formation_energy_eV_per_atom": -0.839, "structure_is_from": "the Materials Project"}, {"formula": "TiPt", "space_group": "P2_1/m", "share_of_atoms": 0.333, "formation_energy_eV_per_atom": -1.005, "structure_is_by_analogy": true}], "energy_above_that_mixture_meV_per_atom": 73}, "notes_on_the_results": {"notes": ["No lower state came from starting with parallel or opposed spins."]}, "run_times": {"relaxation_and_ground_state": ["The learned potential PET-MAD, first guess at the structure, which DFT may not use (6 atoms): 12 s on 4 vCPUs (AMD EPYC).", "r²SCAN single point, 13 runs: from 7 s (6 atoms, 384 k-points, light settings) to 24 s (12 atoms, 200 k-points, spin-polarised, light settings) on 4 vCPUs (AMD EPYC), summing to 2.9 min.", "r²SCAN relaxation (6 atoms, 392 k-points, 5 steps): 12 s on 4 vCPUs (AMD EPYC).", "r²SCAN relaxation (6 atoms, 968 k-points, 4 steps): 8 s on 16 vCPUs (AMD EPYC).", "r²SCAN single point with band energies (6 atoms, 486 k-points, bands at 234 k-points): 17 s on 4 vCPUs (AMD EPYC).", "r²SCAN single point with density of states (6 atoms, 200 k-points, 1,600-point k-mesh for the density of states): 13 s on 4 vCPUs (AMD EPYC).", "r²SCAN+SOC single point with density of states (6 atoms, 200 k-points, 1,600-point k-mesh for the density of states): 13 s on 16 vCPUs (AMD EPYC).", "Together these used 21 vCPU-minutes."]}}